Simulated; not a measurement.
{"formula": "TmVO4", "space_group": "I4_1/amd", "property": "effective masses", "method": {"name": "r²SCAN without spin–orbit coupling or phonons, as the bare bands' conductivity masses, averaged over each edge's carriers at 300 K", "program": "Our DFT code and BoltzTraP2 26.3.1"}, "notes": ["A carrier's mass is the harmonic mean over directions.", "The distance to the next band is the least at one k-point, among the states within 0.1 eV of the edge.", "Real 4f levels, which are left out, can lie within the gap, and then take the place of a band edge.", "The remaining notes are on the crystal's structure and ground state.", "Tm is calculated as trivalent, with its 4f electrons held in the core, so their moment and levels are left out. Its PAW file is pslibrary's, regenerated with an added f projector that was set by agreement with VASP.", "The gap in r²SCAN is usually too narrow, but the 4f levels that are left out, above all Pr's and Tb's, can really lie inside a wide gap, and make the real one narrower still."], "caution": "Some of these results are doubtful; see the notes after them.", "values": {"electron_mass_mₑ": 1.2, "electron_masses_by_direction_mₑ": {"in the ab plane": 1.4, "along c": 1.0}, "electron_density_of_states_mass_mₑ": 1.2, "effective_density_of_conduction_states_at_300_K_per_cm3": 3.4e+19, "conduction_bottom_at": "Γ", "distance_to_the_next_conduction_band_eV": 0.56, "hole_mass_mₑ": 4.1, "hole_masses_by_direction_mₑ": {"in the ab plane": 3.4, "along c": 6.7}, "hole_density_of_states_mass_mₑ": 5.9, "effective_density_of_valence_states_at_300_K_per_cm3": 3.6e+20, "valence_top_at": "Γ", "distance_to_the_next_valence_band_eV": 0.09}, "structure": {"origin_choice": 2, "cell": {"a": 7.026, "c": 6.214}, "sites": [["Tm", "4a", 0, 0.75, 0.125], ["V", "4b", 0, 0.25, 0.375], ["O", "16h", 0, 0.0639, 0.199]], "relaxed_in": "r²SCAN", "starting_structure": "a calculated one from the Materials Project"}, "ground_state": {"method": "r²SCAN", "program": "our DFT code", "energy_above_hull_meV_per_atom": 0, "magnetic_order_without_4f_moments": "none"}, "notes_on_the_results": {"on_the_method": {"known_error": "We have no test on bands as narrow as its holes', whose masses depend strongly on the functional, and whose real carriers often hop as small polarons."}}, "run_times": {"this_property": ["Our DFT code, r²SCAN single point with band energies, 2 runs (12 atoms, 4×4×4 k-mesh): 5 s (bands at 1 k-point) and 9 s (bands at 40 k-points) on 4 vCPUs (AMD EPYC).", "Our DFT code, r²SCAN single point with band energies, 4 runs (12 atoms, 4×4×4 k-mesh): from 5 s (bands at 206 k-points) to 10 s (bands at 320 k-points) on 16 vCPUs, summing to 29 s.", "BoltzTraP2, band interpolation and Boltzmann transport (12 atoms, 7 bands, 396 irreducible k-points): 9 s on 4 vCPUs (Intel Xeon).", "Together these used 9.3 vCPU-minutes."]}}